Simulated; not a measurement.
{"series": "Si(CH3)2(OC(CF3)(CHC(CF3)(O)))* → Si(CH3)(OC(CF3)(CHC(CF3)(O)))* + CH3*, on the clean faces of conductors", "what_changes": "the face", "about": "These values are gathered from the members' own records, and the series may have further members that aren't given here. A pair of members is compared in the methods that have both. The methods disagree on it if two put it in opposite orders, each by more than any stated margin, and it's otherwise too close to tell if one is within that margin. Signs are counted likewise. A percentage is null where the mean size is within the margin. Agreement between methods doesn't show that they're right.", "quantities": [{"quantity": "the reaction's energy, in eV", "methods_and_checks": ["Plane-wave PAW DFT. rev-vdW-DF2 made the structures and vibrations, from starts that learned potentials proposed, and r²SCAN+rVV10, optB88-vdW and RPBE are single points on those structures. optB88-vdW is close kin to rev-vdW-DF2, so their agreement shows little, and RPBE has no dispersion, so it binds large fragments too weakly. A star marks what is adsorbed. Each fragment is alone in its cell on a clean face, where a film that grows is crowded and rough. Energies are electronic, with no zero-point energy unless they say so. Against 9 binding energies of H, O and small molecules on Ru, Rh and Ir, derived from measurements, the mean absolute error was 0.33 eV (29% of the mean size) in rev-vdW-DF2, 0.49 (43%) in r²SCAN+rVV10, 0.33 (29%) in optB88-vdW and 0.29 (25%) in RPBE. In rev-vdW-DF2, all of them were too strong. RPBE's error is mostly that of NH₃ and two alkanes, which it binds too weakly or not at all. In rev-vdW-DF2, 7 differences between them of over 0.2 eV (0.61 on average) were 25% off, and 100% had the right sign. So rev-vdW-DF2 missed our pass mark (0.2 eV and 25%, with differences under 50% off and 85% right in sign). Trends between faces are barely tested. No measured case had a halogen, a precursor or a large ligand, or was on Mo or a compound."], "members": [{"member": "Cu(111)", "rev-vdW-DF2": 0.75, "r²SCAN+rVV10": 0.65, "optB88-vdW": 0.87, "RPBE": 0.82}, {"member": "Ir(111)", "rev-vdW-DF2": -0.43, "r²SCAN+rVV10": -0.48, "optB88-vdW": -0.33, "RPBE": -0.27}, {"member": "Ru(0001)", "rev-vdW-DF2": -0.44, "r²SCAN+rVV10": -0.51, "optB88-vdW": -0.3, "RPBE": -0.35}], "agreement": {"margin": 0.05, "all methods but RPBE": {"on_each_member's_sign": {"agree": 3, "disagree": 0}, "on_each_pair's_order": {"agree": 2, "disagree": 0, "too_close_to_tell": 1}}, "all methods": {"on_each_member's_sign": {"agree": 3, "disagree": 0}, "on_each_pair's_order": {"agree": 2, "disagree": 0, "too_close_to_tell": 1}}, "r²SCAN+rVV10 against rev-vdW-DF2": {"on_each_member's_sign": {"agree": 3, "disagree": 0}, "on_each_pair's_order": {"agree": 2, "disagree": 0, "too_close_to_tell": 1}, "mean_difference": -0.0733, "mean_absolute_difference_as_percent_of_the_mean_size": 13.6, "mean_absolute_difference_in_changes_between_members_as_percent_of_their_mean_size": 4.2}, "optB88-vdW against rev-vdW-DF2": {"on_each_member's_sign": {"agree": 3, "disagree": 0}, "on_each_pair's_order": {"agree": 2, "disagree": 0, "too_close_to_tell": 1}, "mean_difference": 0.12, "mean_absolute_difference_as_percent_of_the_mean_size": 22.2, "mean_absolute_difference_in_changes_between_members_as_percent_of_their_mean_size": 3.4}, "RPBE against rev-vdW-DF2": {"on_each_member's_sign": {"agree": 3, "disagree": 0}, "on_each_pair's_order": {"agree": 2, "disagree": 0, "too_close_to_tell": 1}, "mean_difference": 0.107, "mean_absolute_difference_as_percent_of_the_mean_size": 19.8, "mean_absolute_difference_in_changes_between_members_as_percent_of_their_mean_size": 7.6}}}, {"quantity": "the barrier, as the rise from the reactants to the highest of them, the top and the products, in eV", "methods_and_checks": ["Plane-wave PAW DFT. rev-vdW-DF2 made the structures and vibrations, from starts that learned potentials proposed, and r²SCAN+rVV10, optB88-vdW and RPBE are single points on those structures. optB88-vdW is close kin to rev-vdW-DF2, so their agreement shows little, and RPBE has no dispersion, so it binds large fragments too weakly. A star marks what is adsorbed. Each fragment is alone in its cell on a clean face, where a film that grows is crowded and rough. Energies are electronic, with no zero-point energy unless they say so. Against 15 barriers of small molecules on Ru, Rh, Ir and NiAl, derived from measurements (three are those of functionals that match molecular beams, one of them RPBE), the mean absolute error was 0.41 eV (46% of the mean size) in rev-vdW-DF2, 0.50 (55%) in r²SCAN+rVV10, 0.35 (39%) in optB88-vdW and 0.16 (18%) in RPBE. On average rev-vdW-DF2 put the 7 from the gas 0.56 eV (77%) too low, the 5 splittings on the surface 0.29 eV (31%) too low and the 3 recombinations 0.28 eV (22%) too high. In rev-vdW-DF2, 29 differences between them of over 0.2 eV (0.87 on average) were 58% off, and 86% had the right sign. So rev-vdW-DF2 missed our pass mark (0.2 eV and 25%, with differences under 50% off and 85% right in sign). RPBE met it. Trends between faces are barely tested. No measured case had a halogen, a precursor or a large ligand, or was on Mo or a silicide."], "members": [{"member": "Cu(111)", "rev-vdW-DF2": 1.05, "r²SCAN+rVV10": 1.01, "optB88-vdW": 1.13, "RPBE": 1.19}, {"member": "Ir(111)", "rev-vdW-DF2": 0.38, "r²SCAN+rVV10": 0.35, "optB88-vdW": 0.49, "RPBE": 0.53}, {"member": "Ru(0001)", "rev-vdW-DF2": 0.27, "r²SCAN+rVV10": 0.24, "optB88-vdW": 0.35, "RPBE": 0.3}], "agreement": {"margin": 0.05, "all methods but RPBE": {"on_each_member's_sign": {"agree": 3, "disagree": 0}, "on_each_pair's_order": {"agree": 3, "disagree": 0}}, "all methods": {"on_each_member's_sign": {"agree": 3, "disagree": 0}, "on_each_pair's_order": {"agree": 3, "disagree": 0}}, "r²SCAN+rVV10 against rev-vdW-DF2": {"on_each_member's_sign": {"agree": 3, "disagree": 0}, "on_each_pair's_order": {"agree": 3, "disagree": 0}, "mean_difference": -0.0333, "mean_absolute_difference_as_percent_of_the_mean_size": 5.9, "mean_absolute_difference_in_changes_between_members_as_percent_of_their_mean_size": 1.3}, "optB88-vdW against rev-vdW-DF2": {"on_each_member's_sign": {"agree": 3, "disagree": 0}, "on_each_pair's_order": {"agree": 3, "disagree": 0}, "mean_difference": 0.09, "mean_absolute_difference_as_percent_of_the_mean_size": 15.9, "mean_absolute_difference_in_changes_between_members_as_percent_of_their_mean_size": 3.8}, "RPBE against rev-vdW-DF2": {"on_each_member's_sign": {"agree": 3, "disagree": 0}, "on_each_pair's_order": {"agree": 3, "disagree": 0}, "mean_difference": 0.107, "mean_absolute_difference_as_percent_of_the_mean_size": 18.8, "mean_absolute_difference_in_changes_between_members_as_percent_of_their_mean_size": 15.4}}}]}